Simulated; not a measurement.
{"series": "H at one Ga vacancy (at Ga3, a vacancy of Ga) in a stack of amorphous Al₂O₃ on amorphous InGa₃Zn₂O₈, by the number of passivating atoms", "what_changes": "the number of passivating atoms", "about": "These values are gathered from the members' own records, and the series may have further members that aren't given here. A pair of members is compared in the methods that have both. The methods disagree on it if two put it in opposite orders, each by more than any stated margin, and it's otherwise too close to tell if one is within that margin. Signs are counted likewise. A percentage is null where the mean size is within the margin. Agreement between methods doesn't show that they're right.", "quantities": [{"quantity": "the binding energy against the free atoms or radicals, in eV, with the Fermi level at mid-gap in amorphous InGa₃Zn₂O₈", "methods_and_checks": ["Plane-wave PAW DFT, with waves that fade out about a cutoff of 510 eV and end at 561, the one k-point (¼, ¼, ¼) and 0.01 eV of Gaussian smearing. The meta-GGA r²SCAN and the screened hybrid HSE06 each relaxed all the atoms, at a fixed lattice. The learned potential PET-MAD proposed the forms. Each defect is in its lowest held charge, and a group such as OH is whole unless a note says otherwise. A layer's band edges are calculated apart, in the same functional on a k-mesh, and lined up by the potential at its inner atoms. They are the bulk material's, and lack a thin layer's confinement, though a monolayer's are those of the lone sheet. A crystal's have r²SCAN's shift from spin–orbit coupling, which nothing else has, and a glass's lie in the tails of its bands. Against 10 measured activation energies of H₂'s reaction with dangling bonds and of the H's loss, with zero-point terms, HSE06 was 0.35 eV off on average (16% of their size). That missed our marks, but beat predicting no change between like cases. The others' mean misses were: HISS 0.36 eV (17%), r²SCAN 0.39 eV (18%). At the Si and Ge of a channel, its barriers counted from H₂ in the gas were on average 0.33 eV too low (21%), and its energies to free an H atom 0.48 eV too high (18%). Some of the measured barriers count from H₂ dissolved in the oxide, which could move that first error by 0.1 eV (6%) either way. Those are all in Si, SiGe, SiC or SiO₂, and no other material's, passivant's or step's energy was checked. r²SCAN's anharmonic X–H stretches were on average 2.6% from 12 measured ones, some of them on free surfaces. That failed our check, as it did no better between like cases than predicting no change. Against 10 measured levels of dangling bonds at Si and SiC under SiO₂, HSE06 was 0.58 eV off on average (28% of the gap). That failed our check, as it did no better between like cases than predicting no change. On Si its +1/0 levels were on average 0.31 eV too low (28%), and its 0/−1 levels 0.13 eV too high (12%). On SiC those of a C adatom over a second-layer C, which may not be the measured centre, were 2.01 eV too high (62%). Against 46 measured levels of main-group defects in bulk crystals, placed in the middle of such stacks' channels, HSE06 gave a value for 43, and was 0.13 eV off on average (7% of the gap). That missed our marks, but beat predicting no change between like cases. Against 24 measured levels of transition metals placed likewise, HSE06 was 0.18 eV off on average (13% of the gap). That passed our check. Against 9 measured levels in insulators, which are less surely assigned, HSE06 gave a value for 7, and was 0.54 eV off on average (8% of the insulator's calculated gap), mostly too low. That missed our marks, but beat predicting no change between like cases. Against 36 measured valence offsets at insulators, HSE06 was 0.73 eV off on average (36% of their size), mostly too low. That missed our marks, but beat predicting no change between like cases. HSE06's isotropic hyperfine couplings were a median of 22% from 9 measured ones. That missed our marks, but beat predicting no change between like cases."], "members": [{"member": "H", "note": "Bare: In HSE06's charge −2 and −3 a neighbouring Zn has moved into the vacant site and left its own, which makes another defect. So a level between such a charge and another joins two different defects. Bare: In HSE06 these atoms have left their sites in the clean stack, by up to 2.0 Å: in charge 0 and −1, Zn47 and O138. The energies and levels of such a charge include that rearrangement. With the passivant: In HSE06's charge −1 and −2 a neighbouring Zn has moved into the vacant site and left its own, which makes another defect. So a level between such a charge and another joins two different defects. With the passivant: In HSE06 these atoms have left their sites in the clean stack, by up to 2.0 Å: in charge +1, O138 and O266; in charge 0, Zn47, O138 and O266. The energies and levels of such a charge include that rearrangement. With the passivant: In charge −1 and −2 the atoms ended in different forms in HSE06 and r²SCAN, so part of their difference is one of structure.", "HSE06": 4.45, "HISS": 4.63, "r²SCAN": 4.6}, {"member": "2 H", "note": "At mid-gap HSE06 has the charge 0 when bare, and −1 with the passivant. In HSE06's charge +4 the passivant has left the defect's own atoms, and bonds to O74 and O216. Bare: In HSE06's charge −2 and −3 a neighbouring Zn has moved into the vacant site and left its own, which makes another defect. So a level between such a charge and another joins two different defects. Bare: In HSE06 these atoms have left their sites in the clean stack, by up to 2.0 Å: in charge 0 and −1, Zn47 and O138. The energies and levels of such a charge include that rearrangement. With the passivant: In HSE06 these atoms have left their sites in the clean stack, by up to 1.9 Å: in charge +2 and +1, O138 and O266. The energies and levels of such a charge include that rearrangement. With the passivant: In charge 0 the atoms ended in different forms in HSE06 and r²SCAN, so part of their difference is one of structure. With the passivant: In HSE06 the far atoms' potential fits the model of charge +4 poorly, so its correction is less sure.", "HSE06": 8.62, "HISS": 8.83, "r²SCAN": 8.95}, {"member": "3 H", "note": "Bare: In HSE06's charge −2 and −3 a neighbouring Zn has moved into the vacant site and left its own, which makes another defect. So a level between such a charge and another joins two different defects. Bare: In HSE06 these atoms have left their sites in the clean stack, by up to 2.0 Å: in charge 0 and −1, Zn47 and O138. The energies and levels of such a charge include that rearrangement. With the passivant: In HSE06 these atoms have left their sites in the clean stack, by up to 1.8 Å: in charge +3, O138 and O266; in charge +2, Ga12, Zn60, O138 and O266; in charge +1, Ga12, O138 and O266. The energies and levels of such a charge include that rearrangement. With the passivant: In charge +2 the atoms ended in different forms in HSE06 and r²SCAN, so part of their difference is one of structure. With the passivant: In HSE06's charge +2 and +1 the stack has rebonded well beyond the defect, and an atom over 5 Å away has moved by over 1 Å. Its energy and levels include that rearrangement. With the passivant: In HSE06 the far atoms' potential fits the model of charge +3 poorly, so its correction is less sure.", "HSE06": 13.24, "HISS": 13.62, "r²SCAN": 13.26}], "agreement": {"margin": 0.05, "all methods": {"on_each_member's_sign": {"agree": 3, "disagree": 0}, "on_each_pair's_order": {"agree": 3, "disagree": 0}}, "HISS against HSE06": {"on_each_member's_sign": {"agree": 3, "disagree": 0}, "on_each_pair's_order": {"agree": 3, "disagree": 0}, "mean_difference": 0.257, "mean_absolute_difference_as_percent_of_the_mean_size": 2.9, "mean_absolute_difference_in_changes_between_members_as_percent_of_their_mean_size": 2.3}, "r²SCAN against HSE06": {"on_each_member's_sign": {"agree": 3, "disagree": 0}, "on_each_pair's_order": {"agree": 3, "disagree": 0}, "mean_difference": 0.167, "mean_absolute_difference_as_percent_of_the_mean_size": 1.9, "mean_absolute_difference_in_changes_between_members_as_percent_of_their_mean_size": 3.5}}}, {"quantity": "the energy that passivation takes up, in eV, with atoms exchanged with their elements and the Fermi level at mid-gap in amorphous InGa₃Zn₂O₈", "methods_and_checks": ["Plane-wave PAW DFT, with waves that fade out about a cutoff of 510 eV and end at 561, the one k-point (¼, ¼, ¼) and 0.01 eV of Gaussian smearing. The meta-GGA r²SCAN and the screened hybrid HSE06 each relaxed all the atoms, at a fixed lattice. The learned potential PET-MAD proposed the forms. Each defect is in its lowest held charge, and a group such as OH is whole unless a note says otherwise. A layer's band edges are calculated apart, in the same functional on a k-mesh, and lined up by the potential at its inner atoms. They are the bulk material's, and lack a thin layer's confinement, though a monolayer's are those of the lone sheet. A crystal's have r²SCAN's shift from spin–orbit coupling, which nothing else has, and a glass's lie in the tails of its bands. Against 10 measured activation energies of H₂'s reaction with dangling bonds and of the H's loss, with zero-point terms, HSE06 was 0.35 eV off on average (16% of their size). That missed our marks, but beat predicting no change between like cases. The others' mean misses were: HISS 0.36 eV (17%), r²SCAN 0.39 eV (18%). At the Si and Ge of a channel, its barriers counted from H₂ in the gas were on average 0.33 eV too low (21%), and its energies to free an H atom 0.48 eV too high (18%). Some of the measured barriers count from H₂ dissolved in the oxide, which could move that first error by 0.1 eV (6%) either way. Those are all in Si, SiGe, SiC or SiO₂, and no other material's, passivant's or step's energy was checked. r²SCAN's anharmonic X–H stretches were on average 2.6% from 12 measured ones, some of them on free surfaces. That failed our check, as it did no better between like cases than predicting no change. Against 10 measured levels of dangling bonds at Si and SiC under SiO₂, HSE06 was 0.58 eV off on average (28% of the gap). That failed our check, as it did no better between like cases than predicting no change. On Si its +1/0 levels were on average 0.31 eV too low (28%), and its 0/−1 levels 0.13 eV too high (12%). On SiC those of a C adatom over a second-layer C, which may not be the measured centre, were 2.01 eV too high (62%). Against 46 measured levels of main-group defects in bulk crystals, placed in the middle of such stacks' channels, HSE06 gave a value for 43, and was 0.13 eV off on average (7% of the gap). That missed our marks, but beat predicting no change between like cases. Against 24 measured levels of transition metals placed likewise, HSE06 was 0.18 eV off on average (13% of the gap). That passed our check. Against 9 measured levels in insulators, which are less surely assigned, HSE06 gave a value for 7, and was 0.54 eV off on average (8% of the insulator's calculated gap), mostly too low. That missed our marks, but beat predicting no change between like cases. Against 36 measured valence offsets at insulators, HSE06 was 0.73 eV off on average (36% of their size), mostly too low. That missed our marks, but beat predicting no change between like cases. HSE06's isotropic hyperfine couplings were a median of 22% from 9 measured ones. That missed our marks, but beat predicting no change between like cases."], "members": [{"member": "H", "note": "Bare: In HSE06's charge −2 and −3 a neighbouring Zn has moved into the vacant site and left its own, which makes another defect. So a level between such a charge and another joins two different defects. Bare: In HSE06 these atoms have left their sites in the clean stack, by up to 2.0 Å: in charge 0 and −1, Zn47 and O138. The energies and levels of such a charge include that rearrangement. With the passivant: In HSE06's charge −1 and −2 a neighbouring Zn has moved into the vacant site and left its own, which makes another defect. So a level between such a charge and another joins two different defects. With the passivant: In HSE06 these atoms have left their sites in the clean stack, by up to 2.0 Å: in charge +1, O138 and O266; in charge 0, Zn47, O138 and O266. The energies and levels of such a charge include that rearrangement. With the passivant: In charge −1 and −2 the atoms ended in different forms in HSE06 and r²SCAN, so part of their difference is one of structure.", "HSE06": -2.18, "HISS": -2.37, "r²SCAN": -2.27}, {"member": "2 H", "note": "At mid-gap HSE06 has the charge 0 when bare, and −1 with the passivant. In HSE06's charge +4 the passivant has left the defect's own atoms, and bonds to O74 and O216. Bare: In HSE06's charge −2 and −3 a neighbouring Zn has moved into the vacant site and left its own, which makes another defect. So a level between such a charge and another joins two different defects. Bare: In HSE06 these atoms have left their sites in the clean stack, by up to 2.0 Å: in charge 0 and −1, Zn47 and O138. The energies and levels of such a charge include that rearrangement. With the passivant: In HSE06 these atoms have left their sites in the clean stack, by up to 1.9 Å: in charge +2 and +1, O138 and O266. The energies and levels of such a charge include that rearrangement. With the passivant: In charge 0 the atoms ended in different forms in HSE06 and r²SCAN, so part of their difference is one of structure. With the passivant: In HSE06 the far atoms' potential fits the model of charge +4 poorly, so its correction is less sure.", "HSE06": -4.09, "HISS": -4.31, "r²SCAN": -4.28}, {"member": "3 H", "note": "Bare: In HSE06's charge −2 and −3 a neighbouring Zn has moved into the vacant site and left its own, which makes another defect. So a level between such a charge and another joins two different defects. Bare: In HSE06 these atoms have left their sites in the clean stack, by up to 2.0 Å: in charge 0 and −1, Zn47 and O138. The energies and levels of such a charge include that rearrangement. With the passivant: In HSE06 these atoms have left their sites in the clean stack, by up to 1.8 Å: in charge +3, O138 and O266; in charge +2, Ga12, Zn60, O138 and O266; in charge +1, Ga12, O138 and O266. The energies and levels of such a charge include that rearrangement. With the passivant: In charge +2 the atoms ended in different forms in HSE06 and r²SCAN, so part of their difference is one of structure. With the passivant: In HSE06's charge +2 and +1 the stack has rebonded well beyond the defect, and an atom over 5 Å away has moved by over 1 Å. Its energy and levels include that rearrangement. With the passivant: In HSE06 the far atoms' potential fits the model of charge +3 poorly, so its correction is less sure.", "HSE06": -6.44, "HISS": -6.83, "r²SCAN": -6.25}], "agreement": {"margin": 0.05, "all methods": {"on_each_member's_sign": {"agree": 3, "disagree": 0}, "on_each_pair's_order": {"agree": 3, "disagree": 0}}, "HISS against HSE06": {"on_each_member's_sign": {"agree": 3, "disagree": 0}, "on_each_pair's_order": {"agree": 3, "disagree": 0}, "mean_difference": -0.267, "mean_absolute_difference_as_percent_of_the_mean_size": 6.3, "mean_absolute_difference_in_changes_between_members_as_percent_of_their_mean_size": 4.7}, "r²SCAN against HSE06": {"on_each_member's_sign": {"agree": 3, "disagree": 0}, "on_each_pair's_order": {"agree": 3, "disagree": 0}, "mean_difference": -0.03, "mean_absolute_difference_as_percent_of_the_mean_size": 3.7, "mean_absolute_difference_in_changes_between_members_as_percent_of_their_mean_size": 8.9}}}, {"quantity": "the level +2/+1 with the passivant, in eV over the valence edge of amorphous InGa₃Zn₂O₈", "methods_and_checks": ["Plane-wave PAW DFT, with waves that fade out about a cutoff of 510 eV and end at 561, the one k-point (¼, ¼, ¼) and 0.01 eV of Gaussian smearing. The meta-GGA r²SCAN and the screened hybrid HSE06 each relaxed all the atoms, at a fixed lattice. The learned potential PET-MAD proposed the forms. Each defect is in its lowest held charge, and a group such as OH is whole unless a note says otherwise. A layer's band edges are calculated apart, in the same functional on a k-mesh, and lined up by the potential at its inner atoms. They are the bulk material's, and lack a thin layer's confinement, though a monolayer's are those of the lone sheet. A crystal's have r²SCAN's shift from spin–orbit coupling, which nothing else has, and a glass's lie in the tails of its bands. Against 10 measured activation energies of H₂'s reaction with dangling bonds and of the H's loss, with zero-point terms, HSE06 was 0.35 eV off on average (16% of their size). That missed our marks, but beat predicting no change between like cases. The others' mean misses were: HISS 0.36 eV (17%), r²SCAN 0.39 eV (18%). At the Si and Ge of a channel, its barriers counted from H₂ in the gas were on average 0.33 eV too low (21%), and its energies to free an H atom 0.48 eV too high (18%). Some of the measured barriers count from H₂ dissolved in the oxide, which could move that first error by 0.1 eV (6%) either way. Those are all in Si, SiGe, SiC or SiO₂, and no other material's, passivant's or step's energy was checked. r²SCAN's anharmonic X–H stretches were on average 2.6% from 12 measured ones, some of them on free surfaces. That failed our check, as it did no better between like cases than predicting no change. Against 10 measured levels of dangling bonds at Si and SiC under SiO₂, HSE06 was 0.58 eV off on average (28% of the gap). That failed our check, as it did no better between like cases than predicting no change. On Si its +1/0 levels were on average 0.31 eV too low (28%), and its 0/−1 levels 0.13 eV too high (12%). On SiC those of a C adatom over a second-layer C, which may not be the measured centre, were 2.01 eV too high (62%). Against 46 measured levels of main-group defects in bulk crystals, placed in the middle of such stacks' channels, HSE06 gave a value for 43, and was 0.13 eV off on average (7% of the gap). That missed our marks, but beat predicting no change between like cases. Against 24 measured levels of transition metals placed likewise, HSE06 was 0.18 eV off on average (13% of the gap). That passed our check. Against 9 measured levels in insulators, which are less surely assigned, HSE06 gave a value for 7, and was 0.54 eV off on average (8% of the insulator's calculated gap), mostly too low. That missed our marks, but beat predicting no change between like cases. Against 36 measured valence offsets at insulators, HSE06 was 0.73 eV off on average (36% of their size), mostly too low. That missed our marks, but beat predicting no change between like cases. HSE06's isotropic hyperfine couplings were a median of 22% from 9 measured ones. That missed our marks, but beat predicting no change between like cases."], "members": [{"member": "H", "note": "Bare: In HSE06's charge −2 and −3 a neighbouring Zn has moved into the vacant site and left its own, which makes another defect. So a level between such a charge and another joins two different defects. Bare: In HSE06 these atoms have left their sites in the clean stack, by up to 2.0 Å: in charge 0 and −1, Zn47 and O138. The energies and levels of such a charge include that rearrangement. With the passivant: In HSE06's charge −1 and −2 a neighbouring Zn has moved into the vacant site and left its own, which makes another defect. So a level between such a charge and another joins two different defects. With the passivant: In HSE06 these atoms have left their sites in the clean stack, by up to 2.0 Å: in charge +1, O138 and O266; in charge 0, Zn47, O138 and O266. The energies and levels of such a charge include that rearrangement. With the passivant: In charge −1 and −2 the atoms ended in different forms in HSE06 and r²SCAN, so part of their difference is one of structure.", "HSE06": 1.07, "HISS": 1.52, "TASK": 0.4, "r²SCAN": 0.23}, {"member": "2 H", "note": "In HSE06's charge +4 the passivant has left the defect's own atoms, and bonds to O74 and O216. Bare: In HSE06's charge −2 and −3 a neighbouring Zn has moved into the vacant site and left its own, which makes another defect. So a level between such a charge and another joins two different defects. Bare: In HSE06 these atoms have left their sites in the clean stack, by up to 2.0 Å: in charge 0 and −1, Zn47 and O138. The energies and levels of such a charge include that rearrangement. With the passivant: In HSE06 these atoms have left their sites in the clean stack, by up to 1.9 Å: in charge +2 and +1, O138 and O266. The energies and levels of such a charge include that rearrangement. With the passivant: In charge 0 the atoms ended in different forms in HSE06 and r²SCAN, so part of their difference is one of structure. With the passivant: In HSE06 the far atoms' potential fits the model of charge +4 poorly, so its correction is less sure.", "HSE06": 1.25, "HISS": 1.86, "TASK": 0.11, "r²SCAN": 0.27}, {"member": "3 H", "note": "In HSE06 these two charges are never the lowest together. Bare: In HSE06's charge −2 and −3 a neighbouring Zn has moved into the vacant site and left its own, which makes another defect. So a level between such a charge and another joins two different defects. Bare: In HSE06 these atoms have left their sites in the clean stack, by up to 2.0 Å: in charge 0 and −1, Zn47 and O138. The energies and levels of such a charge include that rearrangement. With the passivant: In HSE06 these atoms have left their sites in the clean stack, by up to 1.8 Å: in charge +3, O138 and O266; in charge +2, Ga12, Zn60, O138 and O266; in charge +1, Ga12, O138 and O266. The energies and levels of such a charge include that rearrangement. With the passivant: In charge +2 the atoms ended in different forms in HSE06 and r²SCAN, so part of their difference is one of structure. With the passivant: In HSE06's charge +2 and +1 the stack has rebonded well beyond the defect, and an atom over 5 Å away has moved by over 1 Å. Its energy and levels include that rearrangement. With the passivant: In HSE06 the far atoms' potential fits the model of charge +3 poorly, so its correction is less sure.", "r²SCAN": 0.75}]}, {"quantity": "the level +1/0 with the passivant, in eV over the valence edge of amorphous InGa₃Zn₂O₈", "methods_and_checks": ["Plane-wave PAW DFT, with waves that fade out about a cutoff of 510 eV and end at 561, the one k-point (¼, ¼, ¼) and 0.01 eV of Gaussian smearing. The meta-GGA r²SCAN and the screened hybrid HSE06 each relaxed all the atoms, at a fixed lattice. The learned potential PET-MAD proposed the forms. Each defect is in its lowest held charge, and a group such as OH is whole unless a note says otherwise. A layer's band edges are calculated apart, in the same functional on a k-mesh, and lined up by the potential at its inner atoms. They are the bulk material's, and lack a thin layer's confinement, though a monolayer's are those of the lone sheet. A crystal's have r²SCAN's shift from spin–orbit coupling, which nothing else has, and a glass's lie in the tails of its bands. Against 10 measured activation energies of H₂'s reaction with dangling bonds and of the H's loss, with zero-point terms, HSE06 was 0.35 eV off on average (16% of their size). That missed our marks, but beat predicting no change between like cases. The others' mean misses were: HISS 0.36 eV (17%), r²SCAN 0.39 eV (18%). At the Si and Ge of a channel, its barriers counted from H₂ in the gas were on average 0.33 eV too low (21%), and its energies to free an H atom 0.48 eV too high (18%). Some of the measured barriers count from H₂ dissolved in the oxide, which could move that first error by 0.1 eV (6%) either way. Those are all in Si, SiGe, SiC or SiO₂, and no other material's, passivant's or step's energy was checked. r²SCAN's anharmonic X–H stretches were on average 2.6% from 12 measured ones, some of them on free surfaces. That failed our check, as it did no better between like cases than predicting no change. Against 10 measured levels of dangling bonds at Si and SiC under SiO₂, HSE06 was 0.58 eV off on average (28% of the gap). That failed our check, as it did no better between like cases than predicting no change. On Si its +1/0 levels were on average 0.31 eV too low (28%), and its 0/−1 levels 0.13 eV too high (12%). On SiC those of a C adatom over a second-layer C, which may not be the measured centre, were 2.01 eV too high (62%). Against 46 measured levels of main-group defects in bulk crystals, placed in the middle of such stacks' channels, HSE06 gave a value for 43, and was 0.13 eV off on average (7% of the gap). That missed our marks, but beat predicting no change between like cases. Against 24 measured levels of transition metals placed likewise, HSE06 was 0.18 eV off on average (13% of the gap). That passed our check. Against 9 measured levels in insulators, which are less surely assigned, HSE06 gave a value for 7, and was 0.54 eV off on average (8% of the insulator's calculated gap), mostly too low. That missed our marks, but beat predicting no change between like cases. Against 36 measured valence offsets at insulators, HSE06 was 0.73 eV off on average (36% of their size), mostly too low. That missed our marks, but beat predicting no change between like cases. HSE06's isotropic hyperfine couplings were a median of 22% from 9 measured ones. That missed our marks, but beat predicting no change between like cases."], "members": [{"member": "H", "note": "Bare: In HSE06's charge −2 and −3 a neighbouring Zn has moved into the vacant site and left its own, which makes another defect. So a level between such a charge and another joins two different defects. Bare: In HSE06 these atoms have left their sites in the clean stack, by up to 2.0 Å: in charge 0 and −1, Zn47 and O138. The energies and levels of such a charge include that rearrangement. With the passivant: In HSE06's charge −1 and −2 a neighbouring Zn has moved into the vacant site and left its own, which makes another defect. So a level between such a charge and another joins two different defects. With the passivant: In HSE06 these atoms have left their sites in the clean stack, by up to 2.0 Å: in charge +1, O138 and O266; in charge 0, Zn47, O138 and O266. The energies and levels of such a charge include that rearrangement. With the passivant: In charge −1 and −2 the atoms ended in different forms in HSE06 and r²SCAN, so part of their difference is one of structure.", "HSE06": 1.42, "HISS": 1.96, "TASK": 0.41, "r²SCAN": 0.48}, {"member": "2 H", "note": "In HSE06 these two charges are never the lowest together. In HSE06's charge +4 the passivant has left the defect's own atoms, and bonds to O74 and O216. Bare: In HSE06's charge −2 and −3 a neighbouring Zn has moved into the vacant site and left its own, which makes another defect. So a level between such a charge and another joins two different defects. Bare: In HSE06 these atoms have left their sites in the clean stack, by up to 2.0 Å: in charge 0 and −1, Zn47 and O138. The energies and levels of such a charge include that rearrangement. With the passivant: In HSE06 these atoms have left their sites in the clean stack, by up to 1.9 Å: in charge +2 and +1, O138 and O266. The energies and levels of such a charge include that rearrangement. With the passivant: In charge 0 the atoms ended in different forms in HSE06 and r²SCAN, so part of their difference is one of structure. With the passivant: In HSE06 the far atoms' potential fits the model of charge +4 poorly, so its correction is less sure.", "HSE06": 2.34, "HISS": 2.83, "TASK": 0.62, "r²SCAN": 1.39}, {"member": "3 H", "note": "In HSE06 these two charges are never the lowest together. Bare: In HSE06's charge −2 and −3 a neighbouring Zn has moved into the vacant site and left its own, which makes another defect. So a level between such a charge and another joins two different defects. Bare: In HSE06 these atoms have left their sites in the clean stack, by up to 2.0 Å: in charge 0 and −1, Zn47 and O138. The energies and levels of such a charge include that rearrangement. With the passivant: In HSE06 these atoms have left their sites in the clean stack, by up to 1.8 Å: in charge +3, O138 and O266; in charge +2, Ga12, Zn60, O138 and O266; in charge +1, Ga12, O138 and O266. The energies and levels of such a charge include that rearrangement. With the passivant: In charge +2 the atoms ended in different forms in HSE06 and r²SCAN, so part of their difference is one of structure. With the passivant: In HSE06's charge +2 and +1 the stack has rebonded well beyond the defect, and an atom over 5 Å away has moved by over 1 Å. Its energy and levels include that rearrangement. With the passivant: In HSE06 the far atoms' potential fits the model of charge +3 poorly, so its correction is less sure.", "r²SCAN": -0.5}]}, {"quantity": "the level 0/−1 with the passivant, in eV over the valence edge of amorphous InGa₃Zn₂O₈", "methods_and_checks": ["Plane-wave PAW DFT, with waves that fade out about a cutoff of 510 eV and end at 561, the one k-point (¼, ¼, ¼) and 0.01 eV of Gaussian smearing. The meta-GGA r²SCAN and the screened hybrid HSE06 each relaxed all the atoms, at a fixed lattice. The learned potential PET-MAD proposed the forms. Each defect is in its lowest held charge, and a group such as OH is whole unless a note says otherwise. A layer's band edges are calculated apart, in the same functional on a k-mesh, and lined up by the potential at its inner atoms. They are the bulk material's, and lack a thin layer's confinement, though a monolayer's are those of the lone sheet. A crystal's have r²SCAN's shift from spin–orbit coupling, which nothing else has, and a glass's lie in the tails of its bands. Against 10 measured activation energies of H₂'s reaction with dangling bonds and of the H's loss, with zero-point terms, HSE06 was 0.35 eV off on average (16% of their size). That missed our marks, but beat predicting no change between like cases. The others' mean misses were: HISS 0.36 eV (17%), r²SCAN 0.39 eV (18%). At the Si and Ge of a channel, its barriers counted from H₂ in the gas were on average 0.33 eV too low (21%), and its energies to free an H atom 0.48 eV too high (18%). Some of the measured barriers count from H₂ dissolved in the oxide, which could move that first error by 0.1 eV (6%) either way. Those are all in Si, SiGe, SiC or SiO₂, and no other material's, passivant's or step's energy was checked. r²SCAN's anharmonic X–H stretches were on average 2.6% from 12 measured ones, some of them on free surfaces. That failed our check, as it did no better between like cases than predicting no change. Against 10 measured levels of dangling bonds at Si and SiC under SiO₂, HSE06 was 0.58 eV off on average (28% of the gap). That failed our check, as it did no better between like cases than predicting no change. On Si its +1/0 levels were on average 0.31 eV too low (28%), and its 0/−1 levels 0.13 eV too high (12%). On SiC those of a C adatom over a second-layer C, which may not be the measured centre, were 2.01 eV too high (62%). Against 46 measured levels of main-group defects in bulk crystals, placed in the middle of such stacks' channels, HSE06 gave a value for 43, and was 0.13 eV off on average (7% of the gap). That missed our marks, but beat predicting no change between like cases. Against 24 measured levels of transition metals placed likewise, HSE06 was 0.18 eV off on average (13% of the gap). That passed our check. Against 9 measured levels in insulators, which are less surely assigned, HSE06 gave a value for 7, and was 0.54 eV off on average (8% of the insulator's calculated gap), mostly too low. That missed our marks, but beat predicting no change between like cases. Against 36 measured valence offsets at insulators, HSE06 was 0.73 eV off on average (36% of their size), mostly too low. That missed our marks, but beat predicting no change between like cases. HSE06's isotropic hyperfine couplings were a median of 22% from 9 measured ones. That missed our marks, but beat predicting no change between like cases."], "members": [{"member": "H", "note": "In HSE06 these two charges are never the lowest together. Bare: In HSE06's charge −2 and −3 a neighbouring Zn has moved into the vacant site and left its own, which makes another defect. So a level between such a charge and another joins two different defects. Bare: In HSE06 these atoms have left their sites in the clean stack, by up to 2.0 Å: in charge 0 and −1, Zn47 and O138. The energies and levels of such a charge include that rearrangement. With the passivant: In HSE06's charge −1 and −2 a neighbouring Zn has moved into the vacant site and left its own, which makes another defect. So a level between such a charge and another joins two different defects. With the passivant: In HSE06 these atoms have left their sites in the clean stack, by up to 2.0 Å: in charge +1, O138 and O266; in charge 0, Zn47, O138 and O266. The energies and levels of such a charge include that rearrangement. With the passivant: In charge −1 and −2 the atoms ended in different forms in HSE06 and r²SCAN, so part of their difference is one of structure.", "HSE06": 2.19, "HISS": 2.65, "TASK": 0.69, "r²SCAN": 1.08}, {"member": "2 H", "note": "In HSE06 these two charges are never the lowest together. In HSE06's charge +4 the passivant has left the defect's own atoms, and bonds to O74 and O216. Bare: In HSE06's charge −2 and −3 a neighbouring Zn has moved into the vacant site and left its own, which makes another defect. So a level between such a charge and another joins two different defects. Bare: In HSE06 these atoms have left their sites in the clean stack, by up to 2.0 Å: in charge 0 and −1, Zn47 and O138. The energies and levels of such a charge include that rearrangement. With the passivant: In HSE06 these atoms have left their sites in the clean stack, by up to 1.9 Å: in charge +2 and +1, O138 and O266. The energies and levels of such a charge include that rearrangement. With the passivant: In charge 0 the atoms ended in different forms in HSE06 and r²SCAN, so part of their difference is one of structure. With the passivant: In HSE06 the far atoms' potential fits the model of charge +4 poorly, so its correction is less sure.", "HSE06": 0.47, "HISS": 0.93, "TASK": -0.41, "r²SCAN": -0.64}], "agreement": {"margin": 0.05, "HISS against HSE06": {"on_each_member's_sign": {"agree": 2, "disagree": 0}, "on_each_pair's_order": {"agree": 1, "disagree": 0}, "mean_difference": 0.46, "mean_absolute_difference_as_percent_of_the_mean_size": 34.6, "mean_absolute_difference_in_changes_between_members_as_percent_of_their_mean_size": 0.0}, "TASK against HSE06": {"on_each_member's_sign": {"agree": 1, "disagree": 1}, "on_each_pair's_order": {"agree": 1, "disagree": 0}, "mean_difference": -1.19, "mean_absolute_difference_as_percent_of_the_mean_size": 89.5, "mean_absolute_difference_in_changes_between_members_as_percent_of_their_mean_size": 36.0}, "r²SCAN against HSE06": {"on_each_member's_sign": {"agree": 1, "disagree": 1}, "on_each_pair's_order": {"agree": 1, "disagree": 0}, "mean_difference": -1.11, "mean_absolute_difference_as_percent_of_the_mean_size": 83.5, "mean_absolute_difference_in_changes_between_members_as_percent_of_their_mean_size": 0.0}}}, {"quantity": "the level +3/+2 with the passivant, in eV over the valence edge of amorphous InGa₃Zn₂O₈", "methods_and_checks": ["Plane-wave PAW DFT, with waves that fade out about a cutoff of 510 eV and end at 561, the one k-point (¼, ¼, ¼) and 0.01 eV of Gaussian smearing. The meta-GGA r²SCAN and the screened hybrid HSE06 each relaxed all the atoms, at a fixed lattice. The learned potential PET-MAD proposed the forms. Each defect is in its lowest held charge, and a group such as OH is whole unless a note says otherwise. A layer's band edges are calculated apart, in the same functional on a k-mesh, and lined up by the potential at its inner atoms. They are the bulk material's, and lack a thin layer's confinement, though a monolayer's are those of the lone sheet. A crystal's have r²SCAN's shift from spin–orbit coupling, which nothing else has, and a glass's lie in the tails of its bands. Against 10 measured activation energies of H₂'s reaction with dangling bonds and of the H's loss, with zero-point terms, HSE06 was 0.35 eV off on average (16% of their size). That missed our marks, but beat predicting no change between like cases. The others' mean misses were: HISS 0.36 eV (17%), r²SCAN 0.39 eV (18%). At the Si and Ge of a channel, its barriers counted from H₂ in the gas were on average 0.33 eV too low (21%), and its energies to free an H atom 0.48 eV too high (18%). Some of the measured barriers count from H₂ dissolved in the oxide, which could move that first error by 0.1 eV (6%) either way. Those are all in Si, SiGe, SiC or SiO₂, and no other material's, passivant's or step's energy was checked. r²SCAN's anharmonic X–H stretches were on average 2.6% from 12 measured ones, some of them on free surfaces. That failed our check, as it did no better between like cases than predicting no change. Against 10 measured levels of dangling bonds at Si and SiC under SiO₂, HSE06 was 0.58 eV off on average (28% of the gap). That failed our check, as it did no better between like cases than predicting no change. On Si its +1/0 levels were on average 0.31 eV too low (28%), and its 0/−1 levels 0.13 eV too high (12%). On SiC those of a C adatom over a second-layer C, which may not be the measured centre, were 2.01 eV too high (62%). Against 46 measured levels of main-group defects in bulk crystals, placed in the middle of such stacks' channels, HSE06 gave a value for 43, and was 0.13 eV off on average (7% of the gap). That missed our marks, but beat predicting no change between like cases. Against 24 measured levels of transition metals placed likewise, HSE06 was 0.18 eV off on average (13% of the gap). That passed our check. Against 9 measured levels in insulators, which are less surely assigned, HSE06 gave a value for 7, and was 0.54 eV off on average (8% of the insulator's calculated gap), mostly too low. That missed our marks, but beat predicting no change between like cases. Against 36 measured valence offsets at insulators, HSE06 was 0.73 eV off on average (36% of their size), mostly too low. That missed our marks, but beat predicting no change between like cases. HSE06's isotropic hyperfine couplings were a median of 22% from 9 measured ones. That missed our marks, but beat predicting no change between like cases."], "members": [{"member": "2 H", "note": "In HSE06's charge +4 the passivant has left the defect's own atoms, and bonds to O74 and O216. Bare: In HSE06's charge −2 and −3 a neighbouring Zn has moved into the vacant site and left its own, which makes another defect. So a level between such a charge and another joins two different defects. Bare: In HSE06 these atoms have left their sites in the clean stack, by up to 2.0 Å: in charge 0 and −1, Zn47 and O138. The energies and levels of such a charge include that rearrangement. With the passivant: In HSE06 these atoms have left their sites in the clean stack, by up to 1.9 Å: in charge +2 and +1, O138 and O266. The energies and levels of such a charge include that rearrangement. With the passivant: In charge 0 the atoms ended in different forms in HSE06 and r²SCAN, so part of their difference is one of structure. With the passivant: In HSE06 the far atoms' potential fits the model of charge +4 poorly, so its correction is less sure.", "HSE06": 0.44, "HISS": 0.84, "TASK": -0.07, "r²SCAN": -0.34}, {"member": "3 H", "note": "Bare: In HSE06's charge −2 and −3 a neighbouring Zn has moved into the vacant site and left its own, which makes another defect. So a level between such a charge and another joins two different defects. Bare: In HSE06 these atoms have left their sites in the clean stack, by up to 2.0 Å: in charge 0 and −1, Zn47 and O138. The energies and levels of such a charge include that rearrangement. With the passivant: In HSE06 these atoms have left their sites in the clean stack, by up to 1.8 Å: in charge +3, O138 and O266; in charge +2, Ga12, Zn60, O138 and O266; in charge +1, Ga12, O138 and O266. The energies and levels of such a charge include that rearrangement. With the passivant: In charge +2 the atoms ended in different forms in HSE06 and r²SCAN, so part of their difference is one of structure. With the passivant: In HSE06's charge +2 and +1 the stack has rebonded well beyond the defect, and an atom over 5 Å away has moved by over 1 Å. Its energy and levels include that rearrangement. With the passivant: In HSE06 the far atoms' potential fits the model of charge +3 poorly, so its correction is less sure.", "HSE06": 1.06, "HISS": 1.41, "TASK": 0.22, "r²SCAN": 0.06}], "agreement": {"margin": 0.05, "HISS against HSE06": {"on_each_member's_sign": {"agree": 2, "disagree": 0}, "on_each_pair's_order": {"agree": 1, "disagree": 0}, "mean_difference": 0.375, "mean_absolute_difference_as_percent_of_the_mean_size": 50.0, "mean_absolute_difference_in_changes_between_members_as_percent_of_their_mean_size": 8.1}, "TASK against HSE06": {"on_each_member's_sign": {"agree": 1, "disagree": 1}, "on_each_pair's_order": {"agree": 1, "disagree": 0}, "mean_difference": -0.675, "mean_absolute_difference_as_percent_of_the_mean_size": 90.0, "mean_absolute_difference_in_changes_between_members_as_percent_of_their_mean_size": 53.2}, "r²SCAN against HSE06": {"on_each_member's_sign": {"agree": 1, "disagree": 1}, "on_each_pair's_order": {"agree": 1, "disagree": 0}, "mean_difference": -0.89, "mean_absolute_difference_as_percent_of_the_mean_size": 118.7, "mean_absolute_difference_in_changes_between_members_as_percent_of_their_mean_size": 35.5}}}]}